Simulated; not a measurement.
{"formula": "Nb2Ru3Sn2", "space_group": "R3m", "property": "elastic stiffness", "method": {"name": "r²SCAN, from the stresses under strains of about 1% with the atoms relaxed, at 0 K", "program": "dft", "known_error": "In our tests of r²SCAN on semiconductors and insulators without moments, the bulk modulus was typically 6% from the measured one (167 crystals), and the shear modulus 4%, mostly too high (57)."}, "notes": ["The constants are the independent ones, in Voigt's notation, with x along a and y in the plane of a and b.", "The first three moduli are a polycrystal's, as Hill's means of Reuss's and Voigt's bounds, and they give the sound speeds and the Debye temperature. The hydrostatic bulk modulus is a single crystal's, in the limit of zero pressure. The minimum conductivity is Cahill's estimate of what vibrations alone would carry in the same solid fully disordered, at high temperature, and isn't the crystal's.", "An elastically stable crystal can still have unstable vibrations.", "The values leave out spin–orbit coupling.", "The remaining notes are on the crystal's structure and ground state.", "In an intermetallic compound, boride, carbide or silicide of a transition metal, the gap in r²SCAN can be too wide as well as too narrow."], "structure": {"cell": {"a": 4.44, "c": 21.544}, "sites": [["Nb", "3a", 0, 0, 0], ["Nb", "3a", 0, 0, 0.4931], ["Ru", "3a", 0, 0, 0.1235], ["Ru", "3a", 0, 0, 0.6191], ["Ru", "3a", 0, 0, 0.8717], ["Sn", "3a", 0, 0, 0.2535], ["Sn", "3a", 0, 0, 0.7425]], "relaxed_in": "r²SCAN", "starting_structure": "a calculated one from the Open Quantum Materials Database"}, "values": {"bulk_modulus_GPa": 204, "shear_modulus_GPa": 91.3, "young_modulus_GPa": 238, "poisson_ratio": 0.31, "elastically_stable": true, "elastic_constants_GPa": {"C11": 333, "C12": 150, "C13": 136, "C33": 327, "C44": 87.2, "C14": 1.5}, "density_g_per_cm3": 9.84, "hydrostatic_bulk_modulus_GPa": 204, "bulk_modulus_bounds_GPa": [204, 204], "shear_modulus_bounds_GPa": [91.1, 91.4], "universal_anisotropy_index": 0.02, "bulk_over_shear_modulus": 2.23, "young_moduli_along_x_y_z_GPa": [246, 246, 250], "linear_compressibilities_along_x_y_z_per_TPa": [1.58, 1.58, 1.74], "longitudinal_sound_speed_km_per_s": 5.75, "transverse_sound_speed_km_per_s": 3.05, "mean_sound_speed_km_per_s": 3.4, "debye_temperature_K": 390, "minimum_lattice_thermal_conductivity_W_per_m_K": 0.98}, "ground_state": {"method": "r²SCAN", "program": "dft", "energy_above_hull_meV_per_atom": 0, "magnetic_order": "none"}, "run_times": {"this_property": ["r²SCAN relaxation in a fixed cell for the elastic constants, 4 runs (7 atoms, 15×15×15 k-mesh, 5 steps): 4.3 to 5.2 min each on 16 vCPUs (AMD EPYC), summing to 20 min."]}}